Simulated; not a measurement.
{"formula": "Au2O(SeO3)2", "space_group": "Pba2", "property": "point defect", "of": {"defect": "S on O's site", "site": ["O", "2a", 0, 0, 0.6879]}, "method": {"name": "HSE06 supercell at one k-point, with the atoms held where r²SCAN+rVV10 left them after a search in PBEsol, and corrected for its size", "program": "VASP 6.6.1, with our DFT code for the band gap and the permittivities, and pydefect 0.10.1 for the correction", "known_error": "This sort of defect wasn't checked systematically, but donors' levels deeper than 0.1 eV were 0.3 eV from measured ones on average, and anion vacancies' 0.5 eV."}, "notes": ["Charges from +2 to −2 were calculated, in a supercell of 88 atoms whose images lie 10.5 Å apart. There, at one mean-value k-point, away from Γ, VASP relaxed 17 defect structures with PBEsol, and then, with r²SCAN+rVV10, the best at each charge that the defect held. A relaxation stops, often at its first step in the second functional, once it is predicted to gain under 4 meV more in the first or 8 meV in the second, and that gain is counted. One that runs out of steps may have up to 50 meV left. The size correction (after Kumagai and Oba) uses a static permittivity of 4.3 to 9.6 by axis. Of three sites it is on the one that is lowest at a charge of 0, by 1.11 and 1.27 eV in PBEsol. Its other charges were started only there, and on another site its levels may differ. Of the four sites that O has, only three were calculated.", "An electron that might trap itself beside it wasn't sought. Only the nearest neighbours are listed, so longer bonds may be left out.", "The remaining notes are on the crystal's structure and ground state.", "In our tests on compounds of Rh, Ir, Pd, Pt or Au with oxygen or a halogen, the gap in r²SCAN+rVV10 was typically 30 to 50% narrower than HSE06's, which may itself be too wide."], "caution": "Some of these results are doubtful; see the notes after them.", "values": {"host_band_gap_eV": 3.0, "stable_charges": [2, 1, 0], "transition_levels": [{"charges": "+2/+1", "above_valence_band_eV": 0.49, "below_conduction_band_eV": 2.51}, {"charges": "+1/0", "above_valence_band_eV": 0.65, "below_conduction_band_eV": 2.35}]}, "structure": {"cell": {"a": 6.911, "b": 11.419, "c": 3.977}, "sites": [["Au", "4c", 0.1927, 0.0645, 0], ["Se", "4c", 0.1059, 0.3271, 0.2644], ["O", "2a", 0, 0, 0.6879], ["O", "4c", 0.0324, 0.2107, 0.0148], ["O", "4c", 0.1223, 0.6247, 0.3614], ["O", "4c", 0.1587, 0.4173, 0.9298]], "relaxed_in": "r²SCAN+rVV10", "starting_structure": "a calculated one from the Materials Project"}, "ground_state": {"method": "r²SCAN+rVV10", "program": "our DFT code", "energy_above_hull_meV_per_atom": 5, "magnetic_order": "none"}, "notes_on_the_results": {"notes": ["VASP then ran HSE06 on four of the defect's structures and on the perfect cell, with the atoms held. Those are the states that were stable in r²SCAN or might become so, and the hybrid hasn't tested any other charge. The valence-band top is the perfect cell's highest level, moved by r²SCAN's step from its k-point to the true top, and the gap of 3.0 eV is HSE06's by our DFT code. These values leave out spin–orbit coupling, which widens the ground state's gap by 0.03 eV.", "As the Fermi level rises through the gap, the defect's charge goes from +2 to +1, then 0. (+2/+1) lies 0.49 eV above the valence-band top and 2.51 eV below the conduction-band bottom. (+1/0) lies 0.65 eV above the valence-band top and 2.35 eV below the conduction-band bottom. No negative state was found to be stable in the gap.", "Counting from the valence-band top, the study from r²SCAN+rVV10's energies, in the same gap, has (+2/0) at 0.57 eV.", "At a charge of 0, it has 2 Au at 2.27 Å, where O had 2 Au at 1.96 Å, and lies 0.3 Å off the site. At a charge of +1, with one unpaired electron and 80% of the atoms' spin on one S, it has 2 Au at 2.23 Å, where O had 2 Au at 1.96 Å. At a charge of +2, it has 1 O at 1.60 Å, where O had 2 Au at 1.96 Å (of which 2 Au are now 2.22 to 2.28 Å away), and lies 0.6 Å off the site.", "At a charge of +2, HSE06 leaves a force of 1.3 eV/Å, net of any in the perfect cell, on an atom, so that state might gain up to some tenths of an eV by relaxing.", "The charge +1 is stable by only 0.08 eV, which is within this method's error, so it may not be stable at all. HSE06 often makes so wide a gap too narrow, by a few tenths of an eV or, in the widest, by over 2 eV, so levels may lie further from one edge or both than is given, and one just inside the true gap may be missed."]}, "run_times": {"this_property": ["Our DFT code, r²SCAN single point, 2 runs (22 atoms): 20 s (30 k-points) and 49 s (120 k-points) on 4 vCPUs (AMD EPYC).", "Our DFT code, r²SCAN single point with band energies (22 atoms, 30 k-points, bands at 72 k-points): 19 s on 16 vCPUs (AMD EPYC).", "Our DFT code, r²SCAN single point with band energies, 3 runs (22 atoms): from 22 s (30 k-points, bands at 8 k-points) to 32 s (30 k-points, bands at 26 k-points) on 4 vCPUs (AMD EPYC), summing to 81 s.", "Our DFT code, HSE06 single point with band energies (22 atoms, 30 k-points, bands at 2 k-points): 1.9 min on 16 vCPUs (AMD EPYC).", "Our DFT code, r²SCAN DFPT Γ-point phonons, permittivity and Born charges with their ground state (22 atoms, 48 k-points, further k-points of its own for the field's response): 12 min on 4 vCPUs (Intel Xeon Platinum 8124M).", "pydefect, finite-size charge corrections, 21 runs: 2 to 5 s each on 4 vCPUs, summing to 56 s.", "Its runs, timed or not, include those on the perfect crystal, and the semilocal search for the defect's structures."]}}